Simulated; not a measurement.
{"formula": "ScAgGaSn", "space_group": "Pmmm", "property": "Mössbauer parameters", "of": {"nucleus": "119Sn"}, "method": {"name": "r²SCAN", "program": "dft", "known_error": "In our tests its isomer shifts missed 27 measured ones by 0.12 mm/s on average, and its splittings were typically a quarter off, and too large for tin(II)."}, "notes": ["The parameters are for atoms at rest. Velocities are for the γ ray of 23.87 keV. The splitting has the sign of eQVzz, for the excited level's tabulated quadrupole moment Q of −132 mb (Stone, IAEA, INDC(NDS)-0833, 2021).", "The isomer shift is against CaSnO₃ or SnO₂, from the density at the nucleus by a straight line that is fitted to the measured shifts of 27 sites. How well it ranks similar crystals hasn't been tested.", "Spin–orbit coupling is left out, which can move the gradients at and beside Sn. In our tests it moved some heavy elements' by next to nothing, and Bi's in Bi₂Se₃ by over half.", "The remaining notes are on the crystal's structure and ground state.", "r²SCAN puts grey tin, the reference for Sn, about 0.1 eV per atom too far below white tin, the metal (against the real difference in Mehl et al., arXiv:2010.07168). So a metal's formation energy can be about 0.1 eV too high for each Sn atom, as our fit to measured intermetallics also finds, with a wide scatter. That changes its energy above the hull only where elemental Sn is a competing phase."], "values": {"sites": {"Sn": {"isomer_shift_mm_per_s": 2.02, "quadrupole_splitting_mm_per_s": -1.56, "Vzz_1e21_V_per_m2": 18.3, "asymmetry": 0.42, "Vzz_axis": "along c"}}}, "structure": {"cell": {"a": 4.164, "b": 4.32, "c": 4.32}, "sites": [["Sc", "1a", 0, 0, 0], ["Ag", "1g", 0, 0.5, 0.5], ["Ga", "1d", 0.5, 0, 0.5], ["Sn", "1f", 0.5, 0.5, 0]], "relaxed_in": "r²SCAN", "starting_structure": "a calculated one from the Alexandria database"}, "ground_state": {"method": "r²SCAN", "program": "dft", "energy_above_hull_meV_per_atom": 48, "magnetic_order": "none"}, "notes_on_the_results": {"notes": ["By Löwdin's projections, Sn's valence shell holds 1.40 s and 2.92 p electrons, of which the p orbital along the axis of Vzz holds 0.83 electrons, and the two across it 1.04 each on average. These counts move charge from anions to cations, so they compare only between sites with like neighbours, and to about 0.03 electron. In our tests such counts followed large changes of a gradient, but not always those of about 10%. In a few test crystals an s electron was worth about +3.6 mm/s of shift, and a p electron −0.4."]}, "run_times": {"this_property": ["r²SCAN single point with electric field gradients, 2 runs (4 atoms): 16 s (5,096 k-points) and 25 s (12,920 k-points) on 16 vCPUs (AMD EPYC).", "r²SCAN single point (4 atoms, 2,662 k-points): 36 s on 4 vCPUs (AMD EPYC).", "Together these used 13 vCPU-minutes."]}}